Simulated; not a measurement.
{"material": "A free film of tetragonal (P4₂/nmc) HfO2 with (101) faces, 3 layers of cations thick, at its crystal's own lattice, with 4 × (O replaced by 2 F) on each face of the cell", "series": ["A free film of tetragonal (P4₂/nmc) HfO2 with (101) faces, 3 layers of cations thick, at its crystal's own lattice, with both faces ended alike. What changes is the ending.", "A free film of tetragonal (P4₂/nmc) HfO2 with (101) faces, at its crystal's own lattice, with 4 × (O replaced by 2 F) on each face of the cell. What changes is the thickness.", "A free film of HfO2 with faces that come from the fluorite cube's {111}, 3 layers of cations thick, at its crystal's own lattice, with 4 × (O replaced by 2 F) on each face of the cell. What changes is the phase and its face.", "A free film of a compound in the phase tetragonal (P4₂/nmc) with (101) faces, 3 layers of cations thick, at its crystal's own lattice, with 4 × (O replaced by 2 F) on each face of the cell. What changes is the compound."], "method": "Plane-wave PAW DFT in VASP 6.6.1, with static nuclei and a 600 eV cutoff, on a neutral periodic film of Hf12O16F16 with 14 Å of vacuum and a dipole correction. It was cut from the crystal's r²SCAN+rVV10 structure (indexed on a cell of 3.565, 3.565 and 5.157 Å at 90.0°, 90.0° and 90.0°), with a face of 7.131 × 7.212 Å at 60.4°. Energies are on a 1×2 k-mesh that is shifted off Γ. Levels are on a 2×2 one with Γ, which can miss a band's edge, and so are HSE06's energies, as differences from r²SCAN+rVV10's. One-shot HSE06 is HSE06's energy and levels on r²SCAN+rVV10's orbitals, without self-consistency. There is no vibrational energy, substrate or electrode. The learned potential PET-MAD, with an electrostatic term of ours, relaxed 1418 arrangements of a face on 3 cuts of the crystal, with the inside held, and then 116 whole films. It also relaxed 39 starts made from the forms that like films take at another thickness or strain, in a smaller cell or in a like compound. With steps from PET-MAD, r²SCAN+rVV10 relaxed 7 structures, and this is the lowest that keeps the phase. The others ended +0.16, -0.41, -0.41, -0.41, +0.50 and +2.43 eV from it. No larger cell was searched, and no other phase unless this film or a like one fell into it. Every atom was free, with no symmetry. The other functionals' values are single points on that structure and on its crystal's. By our own marks, a film keeps its phase if at most a twentieth of its middle layers' bonds break, as few are new, and as vectors they lie within 0.3 Å of the crystal's on average, and keep 40% of the differences between their lengths. A bond that moves by over 1.2 Å counts as broken.", "known_errors": ["We have no measured energy for this sort of ending.", "The crystals' ionisation energies in HSE06, one-shot or self-consistent, against 9 from photoemission on oxides and GaN: 7% off on average (our mark is 10%), and 3 are too large in size; the changes between them are 71% off (mark 50%), and 24 of 27 go the right way. This missed our marks.", "A search with twice the effort, from another seed, found a lower form, by over 0.02 J/m², in 3 of 34 films with an ending or moved ions that keep their phase. The largest gain was 0.09 J/m², or 8% of their mean surface energy.", "The records give the forms so found, but a film with no such start may have missed as much.", "In PBEsol, Quantum ESPRESSO's energies for each area differ from VASP's by 1.1% on average, in 82 of our bare films.", "On average over the 348 of our bare HfO2 films that had both, one-shot HSE06 differs from self-consistent HSE06 by 0.3% in the energy for each area, +0.05 eV (+0.6%) in the ionisation energy and +0.13 eV (+2.5%) in the gap.", "Another code, our DFT code, with its own PAW files, puts the polar, antipolar and tetragonal crystals' r²SCAN+rVV10 energies over the monoclinic's within 2.1 meV per cation of VASP's, and within 3.5%."], "doubts": ["Some of these results are doubtful; see the notes after them."], "thickness_at_the_crystal's_density_nm": 0.88, "r²SCAN+rVV10_phase": "Of the 48 bonds that its middle has as cut, it has broken 2, and it has made 0 new. As vectors they lie 0.21 Å from the crystal's, and have 116% of the differences between their lengths. The coordination there is 6.6. So it keeps its phase. It is only metastable, as another film that was found lies 0.41 eV a cell (34 meV per cation) lower in r²SCAN+rVV10, at the same lattice. Of the 48 bonds that that one's middle has as cut, it has broken 5, and it has made 0 new. As vectors they lie 0.33 Å from the crystal's, and have 134% of the differences between their lengths. The coordination there is 6.2. So it has left its phase, as it was cut. Of the compound's crystals that we calculated, each turned and strained to fit, the nearest to its middle is polar orthorhombic (Pca2₁), with the atoms a root-mean-square 0.28 Å off, and the next is tetragonal (P4₂/nmc), at 0.30 Å. That is no close fit.", "energies": {"about": "The film's energy over that of its crystal and the gases, for the area of its two faces, so it's their mean. The cell takes up 16 HF and gives off 8 H2O, as free molecules at 0 K.", "surface_energy_J_per_m2": {"r²SCAN+rVV10": -1.095, "r²SCAN": -1.293, "PBEsol": -1.05, "LDA": -1.144, "one-shot HSE06": -1.175, "HSE06": -1.179}, "the_compound's_usual_phase": "monoclinic (P2₁/c)", "the_film's_energy_over_that_phase's_crystal_and_the_gases_meV_per_cation": {"r²SCAN+rVV10": -381.6, "r²SCAN": -453.9, "PBEsol": -353.5, "LDA": -417.4, "one-shot HSE06": -391.0, "HSE06": -393.8}, "its_own_crystal's_part_of_that_meV_per_cation": {"r²SCAN+rVV10": 127.8, "r²SCAN": 147.5, "PBEsol": 134.8, "LDA": 114.6, "one-shot HSE06": 155.5, "HSE06": 154.7}, "coverage": "8.95 × (O replaced by 2 F) per nm²", "energy_of_the_change_from_the_bare_film_eV": {"for": "each (O replaced by 2 F)", "r²SCAN+rVV10": -1.84, "r²SCAN": -1.813, "PBEsol": -1.592, "LDA": -1.822, "one-shot HSE06": -1.652, "HSE06": -1.653, "methods_agree_on_the_sign": "yes"}}, "r²SCAN+rVV10_stress": {"about": "The film's stress beyond its crystal's, as the mean of its two faces. It's positive where a face would shrink, and x is along the cell's first axis.", "surface_stress_N_per_m": {"xx": -1.22, "yy": -1.68, "xy": -0.62}}, "levels_eV": {"the_top's_vacuum_over_the_bottom's": {"r²SCAN+rVV10": 0.09, "r²SCAN": 0.09, "PBEsol": 0.08, "LDA": 0.08, "HSE06": 0.1}, "about_the_edges": "Against the vacuum beside each face. The film's own edges are its last filled and first empty levels, wherever in the film they lie. The crystal's edges are those of the bulk, placed by the mean potential at the middle layers' cations, so they leave out surface states and confinement.", "the_film's_own_edges": {"r²SCAN+rVV10": {"top": {"ionisation_energy": 9.25, "electron_affinity": 3.69}, "bottom": {"ionisation_energy": 9.16, "electron_affinity": 3.59}, "gap": 5.56}, "one-shot HSE06": {"top": {"ionisation_energy": 10.0, "electron_affinity": 3.15}, "bottom": {"ionisation_energy": 9.91, "electron_affinity": 3.06}, "gap": 6.85}, "HSE06": {"top": {"ionisation_energy": 10.12, "electron_affinity": 3.38}, "bottom": {"ionisation_energy": 10.02, "electron_affinity": 3.28}, "gap": 6.74}}, "the_crystal's_edges": {"r²SCAN+rVV10": {"top": {"ionisation_energy": 9.14, "electron_affinity": 3.96}, "bottom": {"ionisation_energy": 9.05, "electron_affinity": 3.87}, "gap": 5.18}, "one-shot HSE06": {"top": {"ionisation_energy": 9.85, "electron_affinity": 3.5}, "bottom": {"ionisation_energy": 9.75, "electron_affinity": 3.41}, "gap": 6.35}, "HSE06": {"top": {"ionisation_energy": 9.99, "electron_affinity": 3.74}, "bottom": {"ionisation_energy": 9.88, "electron_affinity": 3.64}, "gap": 6.25}}, "change_in_the_crystal's_ionisation_energy_from_the_bare_film_as_the_faces'_mean": {"r²SCAN+rVV10": 1.39, "one-shot HSE06": 1.39, "HSE06": 1.57, "methods_agree_on_the_sign": "yes"}}, "r²SCAN+rVV10_structure": {"about": "Coordinations are Hoppe's effective ones, with their weighted bond lengths. An anion's charge is Bader's, with its hydrogens'. A face's anions are those down to 1.2 Å under its outer layer of cations.", "space_group_within_0.05_A": "P1", "its_cut_leaves_two_like_faces": true, "the_crystal": {"coordination": 6.8, "bond_A": 2.143, "bader_charge_e": 2.68, "anions": ["8 O on 4 cations at 2.21 Å, -1.34 e"]}, "layers_of_cations_from_the_top": {"coordination": [6.2, 6.6, 6.3], "bond_A": [2.065, 2.121, 2.078], "bader_charge_e": [2.72, 2.69, 2.74]}, "each_face's_anions_and_any_foreign_ones_inside": {"top": ["2 F on 1 cation at 1.89 Å, -0.66 e", "5 F on 2 cations at 2.12 Å, -0.74 e", "1 F on 3 cations at 2.17 Å, -0.77 e", "3 O on 3 cations at 2.09 Å, -1.28 e", "1 O on 4 cations at 2.20 Å, -1.32 e"], "bottom": ["2 F on 1 cation at 1.89 Å, -0.66 e", "5 F on 2 cations at 2.12 Å, -0.74 e", "1 F on 3 cations at 2.29 Å, -0.77 e", "3 O on 3 cations at 2.08 Å, -1.29 e", "1 O on 4 cations at 2.20 Å, -1.34 e"]}, "cell_A": [[7.131, 0.0, 0.0], [3.565, 6.269, 0.0], [0.0, 0.0, 26.1]], "fractional_positions": {"F": "0.2196 0.7589 0.7322; 0.7065 0.3752 0.7156; 0.8116 0.9153 0.7078; 0.3271 0.4015 0.6762; 0.9247 0.6164 0.6392; 0.3995 0.7000 0.6358; 0.5310 0.0231 0.6319; 0.6495 0.7182 0.5690; 0.1330 0.7086 0.4091; 0.7471 0.9434 0.3712; 0.8602 0.2790 0.3626; 0.3384 0.3541 0.3623; 0.9427 0.5706 0.3253; 0.4597 0.0554 0.2949; 0.5675 0.5977 0.2884; 0.0540 0.2127 0.2678", "Hf": "0.6592 0.2001 0.6699; 0.1173 0.7334 0.6673; 0.9630 0.0816 0.5613; 0.9826 0.5434 0.5575; 0.4457 0.0732 0.5562; 0.4464 0.5785 0.5551; 0.7949 0.9165 0.4507; 0.8053 0.3871 0.4445; 0.3016 0.4088 0.4445; 0.3038 0.8998 0.4401; 0.1464 0.2387 0.3339; 0.6130 0.7758 0.3337", "O": "0.9642 0.0336 0.6385; 0.6216 0.3103 0.5977; 0.1282 0.2548 0.5854; 0.1312 0.7069 0.5787; 0.2853 0.9166 0.5385; 0.7617 0.9769 0.5330; 0.3256 0.3726 0.5247; 0.8050 0.3785 0.5229; 0.9570 0.6068 0.4794; 0.4250 0.6114 0.4756; 0.4768 0.0209 0.4709; 0.9981 0.0310 0.4669; 0.6214 0.2499 0.4359; 0.1241 0.2678 0.4228; 0.6477 0.6765 0.4080; 0.3012 0.9359 0.3628"}}, "notes_on_the_results": {"doubts": ["It was cut through a plane of cations, which left at least one face grooved or stepped, with its outer plane only partly filled. Its layers here are equal groups of cations in order of their heights as cut, and one may span two planes. It's so thin that our marks say little about its phase.", "It lies on another cut of the crystal than the one that breaks the fewest bonds, on which it ended higher or left its phase. Like films may lie on either cut, and a difference between them can be mainly due to that.", "The bare film that its change counts from lies on another cut of the crystal, so that change includes rearranging the film from one cut to the other.", "The bare film that its change counts from is only metastable, 0.05 J/m² over one that has left the phase, in r²SCAN+rVV10.", "No barrier towards the lower film was calculated, so this one may only rest on a shoulder on the way there."]}, "run_times": ["a crystal's r²SCAN+rVV10 relaxation in VASP, with steps from PET-MAD, 6 runs (12 atoms): 264 to 519 s each on 8 vCPUs (AMD EPYC).", "a search of the faces with the learned potential PET-MAD, 7 runs (36 to 44 atoms): 177 to 515 s each on 16 vCPUs (AMD EPYC, Intel Xeon).", "a film's r²SCAN+rVV10 relaxation in VASP, with steps from PET-MAD, 9 runs (36 to 44 atoms): 334 to 2,103 s each on 16 vCPUs (AMD EPYC, Intel Xeon).", "relaxations with the learned potential PET-MAD, 9 runs (36 to 44 atoms): 33 to 102 s each on 8 vCPUs (AMD EPYC, Intel Xeon).", "a film's single points in VASP, in r²SCAN+rVV10, r²SCAN, PBEsol and the LDA, with Bader's charges by critic2, 2 runs (36 to 44 atoms): 635 to 666 s each on 16 vCPUs (AMD EPYC, Intel Xeon).", "a film's one-shot HSE06 single point in VASP, after one in r²SCAN+rVV10, 2 runs (36 to 44 atoms): 541 to 602 s each on 16 vCPUs (AMD EPYC).", "a film's HSE06 single point in VASP, after one in r²SCAN+rVV10, 2 runs (36 to 44 atoms): 1,427 to 3,153 s each on 32 vCPUs (AMD EPYC).", "a crystal's single points in VASP, in r²SCAN+rVV10, r²SCAN, PBEsol and the LDA, with Bader's charges by critic2, 2 runs (12 atoms): 244 to 288 s each on 8 vCPUs (AMD EPYC).", "a crystal's one-shot HSE06 single point in VASP, after one in r²SCAN+rVV10, 3 runs (12 atoms): 135 to 234 s each on 8 vCPUs (AMD EPYC).", "a crystal's HSE06 single point in VASP, after one in r²SCAN+rVV10, 3 runs (12 atoms): 583 to 1,363 s each on 32 vCPUs (AMD EPYC).", "a crystal's r²SCAN+rVV10 relaxation in VASP, with steps from PET-MAD, 3 runs (12 to 24 atoms): 415 to 482 s each on 16 vCPUs (AMD EPYC).", "a crystal's single points in VASP, in r²SCAN+rVV10, r²SCAN, PBEsol and the LDA, with Bader's charges by critic2 (12 atoms): 176 s on 16 vCPUs (AMD EPYC).", "a film's r²SCAN+rVV10 single point in VASP, as a triplet (36 atoms): 772 s on 16 vCPUs (AMD EPYC).", "a molecule's r²SCAN+rVV10 relaxation in VASP, and its single points in the other functionals, 2 runs (2 to 3 atoms): 457 to 496 s each on 16 vCPUs (AMD EPYC)."]}